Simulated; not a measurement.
{"formula": "Ca3Hf3MoN8", "space_group": "R-3m", "property": "elastic stiffness", "method": {"name": "r²SCAN, from the stresses under strains of about 1% with the atoms relaxed, at 0 K", "program": "dft", "known_error": "In our tests of r²SCAN on semiconductors and insulators without moments, the bulk modulus was typically 6% from the measured one (167 crystals), and the shear modulus 4%, mostly too high (57)."}, "notes": ["The constants are the independent ones, in Voigt's notation, with x along a and y in the plane of a and b.", "The first three moduli are a polycrystal's, as Hill's means of Reuss's and Voigt's bounds, and they give the sound speeds and the Debye temperature. The hydrostatic bulk modulus is a single crystal's, in the limit of zero pressure. The minimum conductivity is Cahill's estimate of what vibrations alone would carry in the same solid fully disordered, at high temperature, and isn't the crystal's.", "An elastically stable crystal can still have unstable vibrations.", "The values leave out spin–orbit coupling."], "values": {"bulk_modulus_GPa": 171, "shear_modulus_GPa": 126, "young_modulus_GPa": 304, "poisson_ratio": 0.2, "elastically_stable": true, "elastic_constants_GPa": {"C11": 393, "C12": 88.9, "C13": 67.7, "C33": 314, "C44": 100, "C14": -7.5}, "density_g_per_cm3": 7.2, "hydrostatic_bulk_modulus_GPa": 169, "bulk_modulus_bounds_GPa": [169, 172], "shear_modulus_bounds_GPa": [123, 129], "universal_anisotropy_index": 0.24, "bulk_over_shear_modulus": 1.35, "young_moduli_along_x_y_z_GPa": [363, 363, 295], "linear_compressibilities_along_x_y_z_per_TPa": [1.73, 1.73, 2.44], "longitudinal_sound_speed_km_per_s": 6.86, "transverse_sound_speed_km_per_s": 4.18, "mean_sound_speed_km_per_s": 4.62, "debye_temperature_K": 581, "minimum_lattice_thermal_conductivity_W_per_m_K": 1.5}, "structure": {"cell": {"a": 6.405, "c": 16.821}, "sites": [["Ca", "9d", 0.5, 0, 0.5], ["Hf", "9e", 0.5, 0, 0], ["Mo", "3a", 0, 0, 0], ["N", "6c", 0, 0, 0.2626], ["N", "18h", 0.1563, 0.8437, 0.0664]], "relaxed_in": "r²SCAN", "starting_structure": "a calculated one from the Alexandria database"}, "ground_state": {"method": "r²SCAN", "program": "dft", "energy_above_hull_meV_per_atom": 85, "magnetic_order": "none"}, "notes_on_the_results": {"notes": ["The remaining notes are on the crystal's structure and ground state.", "At its size, the gap in r²SCAN is typically 20 to 40% too narrow, by our tests, and can be under half the real one."]}, "run_times": {"this_property": ["r²SCAN relaxation in a fixed cell for the elastic constants, 4 runs (15 atoms, 320 k-points, 3 steps): 30 to 70 s each on 16 vCPUs (Intel Xeon), summing to 3.0 min."]}}